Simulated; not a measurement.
{"formula": "KTlMnBr4", "space_group": "P2_1/m", "property": "Bader charges", "method": {"name": "r²SCAN+U+rVV10 (U = 1.7 eV on Mn), with Bader's analysis of the density", "program": "our DFT code", "known_error": "In our tests on over 100 crystals, our DFT code's and VASP's mean charges of an element differed by 0.01 e in the median, and by about 0.3 e at most, in perchlorates, where our DFT code's match a calculation with all the electrons."}, "notes": ["A Bader charge is not an oxidation state: in a salt it's usually smaller, and in an alloy it also counts how the atoms share the space.", "Our own script averages the atoms' charges, and gives any maximum of the density on a bond between two like atoms of a non-metal or metalloid to those atoms.", "The values leave out spin–orbit coupling.", "The remaining notes are on the crystal's structure and ground state.", "In our tests on five chlorides and bromides, the gap in r²SCAN with a U was up to 1.5 eV too narrow.", "With spin–orbit coupling a gap in r²SCAN+U+rVV10 is usually too narrow, so it needn't be nearer the real one than the gap without.", "r²SCAN+U+rVV10 can choose the wrong magnetic order, or give one to a crystal that really has none."], "structure": {"cell": {"a": 7.445, "b": 7.35, "c": 8.921, "beta": 108.1}, "sites": [["K", "2e", 0.2271, 0.25, 0.0583], ["Tl", "2e", 0.2566, 0.25, 0.5637], ["Mn", "2e", 0.7746, 0.25, 0.2], ["Br", "2e", 0.584, 0.25, 0.3848], ["Br", "2e", 0.5854, 0.25, 0.9142], ["Br", "4f", -0.0069, 0.0078, 0.7434]], "relaxed_in": "r²SCAN+U+rVV10 (U = 1.7 eV on Mn)", "starting_structure": "a calculated one from the Alexandria database"}, "values": {"mean_charges_e": {"K": 0.85, "Tl": 0.72, "Mn": 1.27, "Br": -0.71}, "mean_basin_volumes_Å3": {"K": 21.9, "Tl": 32.3, "Mn": 14.6, "Br": 40.8}}, "ground_state": {"method": "r²SCAN+U+rVV10", "program": "our DFT code", "energy_above_hull_meV_per_atom": 45, "magnetic_order": "antiferromagnetic"}, "run_times": {"this_property": ["Our DFT code, r²SCAN+U+rVV10 single point with Bader charges (28 atoms, 45 k-points, spin-polarised): 2.1 min on 16 vCPUs (Intel Xeon)."]}}